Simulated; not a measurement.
{"material": "amorphous B₁O₀.₉₁N₀.₃₉ on Si", "family": "amorphous insulators on silicon, germanium and other cubic channels", "design": {"channel": "Si", "host": "B", "guest": null, "share": 0.2, "nitrogen": 0.3}, "what": "band alignment of amorphous B₁O₀.₉₁N₀.₃₉ and Si(001), as the mean of 10 stacks", "method": "A stack is periodic, with two abrupt interfaces on Si(001), and has no native oxide, interlayer, hydrogen or fixed charge. The insulator has just enough extra anions to take the electrons of the faces' cut bonds. The insulator was melted and quenched between the faces by the learned potential PET-MAD, with every mass set to 25 u, under restraints that keep the channel whole, its back bonds free of anions, the anions apart and the film unpolarised. Then r²SCAN relaxed it for up to about eight steps at one k-point, with the channel's inner planes held, and lined up the two sides by the potentials at their atoms. The insulator's edges are medians over 6 cells of the glass alone, which PET-MAD quenched and r²SCAN relaxed. They are from PBE0 with 1/ε∞ of exact exchange, in one snapshot of PET-MAD's zero-point and 300 K vibrations. The channel's edges are HSE06's at r²SCAN's lattice, with the valence edge raised as spin–orbit coupling raises r²SCAN's. The code is our DFT code, but for the channel's lattice and spin–orbit shift and the glass's ε∞, which are VASP's. The optical permittivity is from r²SCAN in VASP.", "check_against_measurements": {"summary": "This method failed its check, against internal photoemission from one group on 12 channels and photoemission from seven groups on silicon. Between channels, a change in the insulator's conduction edge over the channel's valence edge was 0.68 eV off (root mean square), where 0.5 was allowed and predicting no change gives 0.70. A change of insulator was 0.69 eV off for electrons, against 0.64, and 0.87 for holes, against 0.92. Without silica, both were about twice as far off as predicting no change. Against internal photoemission, the conduction edges of insulators other than silica lay 0.5 eV too low on silicon, on average, and 0.5 eV too high on germanium. Barriers for holes were 0.7 eV too high on average, and Al₂O₃'s and HfO₂'s on silicon 0.9 to 2.3 eV too high. Nine of the alloy channels weren't compared, SiGe among them. The channel's gap, which the barrier for electrons subtracts, is unchecked, as are the density, the permittivity and the bonds.", "properties": {}}, "caveats": ["The potential feels no long-range field, and it sets where the ions near the interface end up, and so the interface's dipole. Melting eight pairs again in r²SCAN moved their mean barriers by up to 0.7 eV, and the standard errors leave that out.", "A stack has a gap if r²SCAN gives it over 0.3 eV at its one k-point. The others are averaged in, and the mean is unsound if they are the majority.", "By our own rule, a cell is partly crystallised if its cations' strongest Bragg peak is over half a perfect crystal's. Glassy ones have 0.15 to 0.4 of it, and some lie between.", "The hybrid's gaps of these glasses can miss those of real films by about 2 eV either way. Silica's is 9.9 eV against a measured 8.9 (Afanas'ev and Stesmans, 2000)."], "percent_of_stacks_with_a_gap": 50.0, "channel_gap_ev": 1.117, "values": {"electron_barrier_ev": 3.81, "hole_barrier_ev": 3.181, "insulator_gap_ev": 8.108, "density_g_cm3": 1.68, "optical_permittivity": 2.305}, "standard_errors_of_sampling": {"electron_barrier_ev": 0.368, "hole_barrier_ev": 0.356, "insulator_gap_ev": 0.256, "density_g_cm3": 0.027, "optical_permittivity": 0.025}, "standard_deviation_between_stacks_ev": 1.017, "with_the_glass_edges_from": {"r2scan": {"electron_barrier_ev": 2.674, "hole_barrier_ev": 1.13}, "hse06": {"electron_barrier_ev": 2.935, "hole_barrier_ev": 1.795}, "dielectric_dependent_pbe0_at_rest": {"electron_barrier_ev": 3.949, "hole_barrier_ev": 3.292}}, "partly_crystallised_but_counted_with_the_rest": {"stacks": "0 of 10", "cells_of_the_glass": "0 of 6"}, "definitions": "The barrier for holes is the channel's valence edge less the insulator's, and that for electrons is the insulator's conduction edge less the channel's. By our own rule, the glass's valence edge passes over one filled level for every 20 anions, which in oxides usually puts it 0.2 to 0.7 eV under the highest, and with nitrogen can put it further. Its conduction edge passes over up to as many empty levels that are spread over fewer than ten atoms.", "run_times": ["r²SCAN and HSE06 on the channel's crystal in our DFT code (8 atoms): 26 s on 16 vCPUs (Intel Xeon).", "melt, quench and vibrations of the glass with PET-MAD, 6 runs (136 atoms): 3,403 to 3,578 s each on 4 vCPUs (AMD EPYC).", "r²SCAN relaxation of the glass in our DFT code, 6 runs (136 atoms): 225 to 454 s each on 16 vCPUs (AMD EPYC).", "levels of the glass in our DFT code, once with HSE06 and twice with dielectric-dependent PBE0, 6 runs (136 atoms): 219 to 426 s each on 16 vCPUs (AMD EPYC, Intel Xeon).", "melt and quench of the insulator on the channel with PET-MAD, 10 runs (261 atoms): 1,593 to 4,394 s each on 16 vCPUs (AMD EPYC).", "r²SCAN relaxation of the stack in our DFT code, 10 runs (261 atoms): 129 to 452 s each on 16 vCPUs (AMD EPYC, Intel Xeon)."]}